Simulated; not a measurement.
{"series": "recombinative desorption, as the face changes (reaction: Br* + H* → HBr(g); crystal: 4H-SiC; cover of the other sites: H)", "what_changes": "the face", "about": "These values are gathered from the members' own records, and the series may have further members that aren't given here. A pair of members is compared in the methods that have both. The methods disagree on it if two put it in opposite orders, each by more than any stated margin, and it's otherwise too close to tell if one is within that margin. Signs are counted likewise. A percentage is null where the mean size is within the margin. Agreement between methods doesn't show that they're right.", "quantities": [{"quantity": "the barrier from the lowest earlier minimum on the surface to the saddle, in eV", "methods_and_checks": ["Plane-wave PAW DFT on slabs in the DFT code, with no zero-point terms. A learned potential proposed the structures, r²SCAN+rVV10 converged them, and any other method is a single point on those. This sort of step missed our check against measurements. Against 6 measured barriers to the desorption of H₂ from Si, Ge and diamond, and of HCl and HBr from Ge, with zero-point terms added and the lowest of our mechanisms for each, r²SCAN+rVV10 was off by 0.33 eV on average (15% of their mean size), and too high in 4. On the same structures the error was 0.34 eV (15%) in HSE06-D3(BJ), 0.43 eV (19%) in rev-vdW-DF2, 0.49 eV (21%) in RPBE. Of 8 differences over 0.3 eV between those cases, r²SCAN+rVV10 had the right sign in 8, and was off by 0.63 eV (39%) on average. Most of the references rest on desorption peaks with an assumed prefactor, and are uncertain by about 15%. The largest misses, on diamond, are each for one mechanism. RPBE has no dispersion term, so can put a state that dispersion binds, as it does a large adsorbed molecule, far too high. The methods' agreement is therefore also counted without it."], "members": [{"member": "(000-1) with bilayer steps, at two neighbouring atoms of a step's edge (Si–Br and Si–H)", "note": "Its own record lists a doubt. Its saddle is very loose, or another motion's.", "r²SCAN+rVV10": 3.94, "HSE06-D3(BJ)": 4.11, "rev-vdW-DF2": 3.84, "RPBE": 3.45, "ωB97M-V": 4.42}, {"member": "(0001) with bilayer steps, at two neighbouring atoms of a step's edge (C–Br and C–H)", "note": "The path rises with no saddle."}, {"member": "(11-20), at two bonded surface atoms (Si–Br and C–H)", "note": "Its own record lists a doubt. Its saddle is very loose, or another motion's.", "r²SCAN+rVV10": 3.71, "HSE06-D3(BJ)": 3.77, "rev-vdW-DF2": 3.51, "RPBE": 3.35, "ωB97M-V": 3.76}], "agreement": {"margin": 0.03, "all methods but RPBE": {"on_each_member's_sign": {"agree": 2, "disagree": 0}, "on_each_pair's_order": {"agree": 1, "disagree": 0}}, "all methods": {"on_each_member's_sign": {"agree": 2, "disagree": 0}, "on_each_pair's_order": {"agree": 1, "disagree": 0}}, "HSE06-D3(BJ) against r²SCAN+rVV10": {"on_each_member's_sign": {"agree": 2, "disagree": 0}, "on_each_pair's_order": {"agree": 1, "disagree": 0}, "mean_difference": 0.115, "mean_absolute_difference_as_percent_of_the_mean_size": 3.0, "mean_absolute_difference_in_changes_between_members_as_percent_of_their_mean_size": 47.8}, "rev-vdW-DF2 against r²SCAN+rVV10": {"on_each_member's_sign": {"agree": 2, "disagree": 0}, "on_each_pair's_order": {"agree": 1, "disagree": 0}, "mean_difference": -0.15, "mean_absolute_difference_as_percent_of_the_mean_size": 3.9, "mean_absolute_difference_in_changes_between_members_as_percent_of_their_mean_size": 43.5}, "ωB97M-V against r²SCAN+rVV10": {"on_each_member's_sign": {"agree": 2, "disagree": 0}, "on_each_pair's_order": {"agree": 1, "disagree": 0}, "mean_difference": 0.265, "mean_absolute_difference_as_percent_of_the_mean_size": 6.9, "mean_absolute_difference_in_changes_between_members_as_percent_of_their_mean_size": 187.0}, "RPBE against r²SCAN+rVV10": {"on_each_member's_sign": {"agree": 2, "disagree": 0}, "on_each_pair's_order": {"agree": 1, "disagree": 0}, "mean_difference": -0.425, "mean_absolute_difference_as_percent_of_the_mean_size": 11.1, "mean_absolute_difference_in_changes_between_members_as_percent_of_their_mean_size": 56.5}}}, {"quantity": "the largest rise on the whole way from the reactants to the products, any desorption included, in eV", "methods_and_checks": ["Plane-wave PAW DFT on slabs in the DFT code, with no zero-point terms. A learned potential proposed the structures, r²SCAN+rVV10 converged them, and any other method is a single point on those. This sort of step missed our check against measurements. Against 6 measured barriers to the desorption of H₂ from Si, Ge and diamond, and of HCl and HBr from Ge, with zero-point terms added and the lowest of our mechanisms for each, r²SCAN+rVV10 was off by 0.33 eV on average (15% of their mean size), and too high in 4. On the same structures the error was 0.34 eV (15%) in HSE06-D3(BJ), 0.43 eV (19%) in rev-vdW-DF2, 0.49 eV (21%) in RPBE. Of 8 differences over 0.3 eV between those cases, r²SCAN+rVV10 had the right sign in 8, and was off by 0.63 eV (39%) on average. Most of the references rest on desorption peaks with an assumed prefactor, and are uncertain by about 15%. The largest misses, on diamond, are each for one mechanism. RPBE has no dispersion term, so can put a state that dispersion binds, as it does a large adsorbed molecule, far too high. The methods' agreement is therefore also counted without it."], "members": [{"member": "(000-1) with bilayer steps, at two neighbouring atoms of a step's edge (Si–Br and Si–H)", "note": "Its own record lists a doubt. The program warned of one of its states in RPBE.", "r²SCAN+rVV10": 4.11, "HSE06-D3(BJ)": 4.35, "rev-vdW-DF2": 4.02, "RPBE": 3.45, "ωB97M-V": 4.6}, {"member": "(0001) with bilayer steps, at two neighbouring atoms of a step's edge (C–Br and C–H)", "note": "No saddle was found. Its own record lists a doubt.", "r²SCAN+rVV10": 3.08, "HSE06-D3(BJ)": 3.42, "rev-vdW-DF2": 3.24, "RPBE": 2.51, "ωB97M-V": 3.56}, {"member": "(11-20), at two bonded surface atoms (Si–Br and C–H)", "note": "Its own record lists a doubt.", "r²SCAN+rVV10": 4.02, "HSE06-D3(BJ)": 4.17, "rev-vdW-DF2": 3.78, "RPBE": 3.35, "ωB97M-V": 4.12}], "agreement": {"margin": 0.03, "all methods but RPBE": {"on_each_member's_sign": {"agree": 3, "disagree": 0}, "on_each_pair's_order": {"agree": 3, "disagree": 0}}, "all methods": {"on_each_member's_sign": {"agree": 3, "disagree": 0}, "on_each_pair's_order": {"agree": 3, "disagree": 0}}, "HSE06-D3(BJ) against r²SCAN+rVV10": {"on_each_member's_sign": {"agree": 3, "disagree": 0}, "on_each_pair's_order": {"agree": 3, "disagree": 0}, "mean_difference": 0.243, "mean_absolute_difference_as_percent_of_the_mean_size": 6.5, "mean_absolute_difference_in_changes_between_members_as_percent_of_their_mean_size": 18.4}, "rev-vdW-DF2 against r²SCAN+rVV10": {"on_each_member's_sign": {"agree": 3, "disagree": 0}, "on_each_pair's_order": {"agree": 3, "disagree": 0}, "mean_difference": -0.0567, "mean_absolute_difference_as_percent_of_the_mean_size": 4.4, "mean_absolute_difference_in_changes_between_members_as_percent_of_their_mean_size": 38.8}, "ωB97M-V against r²SCAN+rVV10": {"on_each_member's_sign": {"agree": 3, "disagree": 0}, "on_each_pair's_order": {"agree": 3, "disagree": 0}, "mean_difference": 0.357, "mean_absolute_difference_as_percent_of_the_mean_size": 9.5, "mean_absolute_difference_in_changes_between_members_as_percent_of_their_mean_size": 37.9}, "RPBE against r²SCAN+rVV10": {"on_each_member's_sign": {"agree": 3, "disagree": 0}, "on_each_pair's_order": {"agree": 3, "disagree": 0}, "mean_difference": -0.633, "mean_absolute_difference_as_percent_of_the_mean_size": 16.9, "mean_absolute_difference_in_changes_between_members_as_percent_of_their_mean_size": 9.7}}}, {"quantity": "the reaction energy, in eV", "methods_and_checks": ["Plane-wave PAW DFT on slabs in the DFT code, with no zero-point terms. A learned potential proposed the structures, r²SCAN+rVV10 converged them, and any other method is a single point on those. This sort of step missed our check against measurements. Against 6 measured barriers to the desorption of H₂ from Si, Ge and diamond, and of HCl and HBr from Ge, with zero-point terms added and the lowest of our mechanisms for each, r²SCAN+rVV10 was off by 0.33 eV on average (15% of their mean size), and too high in 4. On the same structures the error was 0.34 eV (15%) in HSE06-D3(BJ), 0.43 eV (19%) in rev-vdW-DF2, 0.49 eV (21%) in RPBE. Of 8 differences over 0.3 eV between those cases, r²SCAN+rVV10 had the right sign in 8, and was off by 0.63 eV (39%) on average. Most of the references rest on desorption peaks with an assumed prefactor, and are uncertain by about 15%. The largest misses, on diamond, are each for one mechanism. RPBE has no dispersion term, so can put a state that dispersion binds, as it does a large adsorbed molecule, far too high. The methods' agreement is therefore also counted without it."], "members": [{"member": "(000-1) with bilayer steps, at two neighbouring atoms of a step's edge (Si–Br and Si–H)", "note": "Its own record lists a doubt. The program warned of one of its states in RPBE.", "r²SCAN+rVV10": 4.11, "HSE06-D3(BJ)": 4.35, "rev-vdW-DF2": 4.02, "RPBE": 3.39, "ωB97M-V": 4.6}, {"member": "(0001) with bilayer steps, at two neighbouring atoms of a step's edge (C–Br and C–H)", "note": "Its own record lists a doubt.", "r²SCAN+rVV10": 3.08, "HSE06-D3(BJ)": 3.42, "rev-vdW-DF2": 3.24, "RPBE": 2.51, "ωB97M-V": 3.56}, {"member": "(11-20), at two bonded surface atoms (Si–Br and C–H)", "note": "Its own record lists a doubt.", "r²SCAN+rVV10": 4.02, "HSE06-D3(BJ)": 4.17, "rev-vdW-DF2": 3.78, "RPBE": 3.19, "ωB97M-V": 4.12}], "agreement": {"margin": 0.03, "all methods but RPBE": {"on_each_member's_sign": {"agree": 3, "disagree": 0}, "on_each_pair's_order": {"agree": 3, "disagree": 0}}, "all methods": {"on_each_member's_sign": {"agree": 3, "disagree": 0}, "on_each_pair's_order": {"agree": 3, "disagree": 0}}, "HSE06-D3(BJ) against r²SCAN+rVV10": {"on_each_member's_sign": {"agree": 3, "disagree": 0}, "on_each_pair's_order": {"agree": 3, "disagree": 0}, "mean_difference": 0.243, "mean_absolute_difference_as_percent_of_the_mean_size": 6.5, "mean_absolute_difference_in_changes_between_members_as_percent_of_their_mean_size": 18.4}, "rev-vdW-DF2 against r²SCAN+rVV10": {"on_each_member's_sign": {"agree": 3, "disagree": 0}, "on_each_pair's_order": {"agree": 3, "disagree": 0}, "mean_difference": -0.0567, "mean_absolute_difference_as_percent_of_the_mean_size": 4.4, "mean_absolute_difference_in_changes_between_members_as_percent_of_their_mean_size": 38.8}, "ωB97M-V against r²SCAN+rVV10": {"on_each_member's_sign": {"agree": 3, "disagree": 0}, "on_each_pair's_order": {"agree": 3, "disagree": 0}, "mean_difference": 0.357, "mean_absolute_difference_as_percent_of_the_mean_size": 9.5, "mean_absolute_difference_in_changes_between_members_as_percent_of_their_mean_size": 37.9}, "RPBE against r²SCAN+rVV10": {"on_each_member's_sign": {"agree": 3, "disagree": 0}, "on_each_pair's_order": {"agree": 3, "disagree": 0}, "mean_difference": -0.707, "mean_absolute_difference_as_percent_of_the_mean_size": 18.9, "mean_absolute_difference_in_changes_between_members_as_percent_of_their_mean_size": 25.2}}}]}